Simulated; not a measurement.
{"formula": "Ba2ScSbO6", "space_group": "Fm-3m", "property": "band gap", "method": {"name": "HSE06, without phonons or spin–orbit coupling, but for the values that name the coupling", "program": "dft"}, "notes": ["The change that spin–orbit coupling makes to the gap is from HSE06 made self-consistent with it."], "values": {"band_gap_eV": 5.35, "gap_type": "indirect", "valence_top_at": "Γ", "conduction_bottom_at": "X", "least_direct_gap_eV": 5.4, "least_direct_gap_at": "X", "band_gap_with_spin_orbit_eV": 5.34, "least_direct_gap_with_spin_orbit_eV": 5.4}, "measured": ["Measured: band gap 4.2 eV (powder, diffuse reflectance)."], "structure": {"cell": {"a": 8.222}, "sites": [["Ba", "8c", 0.25, 0.25, 0.25], ["Sc", "4a", 0, 0, 0], ["Sb", "4b", 0.5, 0.5, 0.5], ["O", "24e", 0.257, 0, 0]], "relaxed_in": "r²SCAN", "starting_structure": "a calculated one from the Materials Cloud three-dimensional crystals database, as copied in the data set Massive Atomic Diversity"}, "ground_state": {"method": "r²SCAN", "program": "dft", "energy_above_hull_meV_per_atom": 0, "band_gap_eV": 4.19, "band_gap_with_spin_orbit_eV": 4.19, "magnetic_order": "none"}, "notes_on_the_results": {"on_the_method": {"known_error": "In our tests on crystals other than halides to which it gave 4 to 6 eV, HSE06 missed 14 measured band gaps by 0.4 eV on average, nearly always too narrow, and 28 edges of absorption by as much, either way."}}, "run_times": {"this_property": ["HSE06 single point (10 atoms, 4×4×4 k-mesh): 10 s on 16 vCPUs (AMD EPYC).", "HSE06 single point with band energies (10 atoms, 3×3×3 k-mesh, bands at 1 k-point): 8 s on 16 vCPUs (AMD EPYC).", "HSE06+SOC single point with band energies (10 atoms, 3×3×3 k-mesh, bands at 1 k-point): 34 s on 16 vCPUs (AMD EPYC).", "Together these used 14 vCPU-minutes."]}}